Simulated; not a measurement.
{"formula": "AlWO4", "space_group": "Cmmm", "property": "dielectric response", "method": {"name": "PBEsol+U (U = 6.2 eV on W) perturbation theory, at 0 K, in its magnetic order", "program": "dft", "known_error": "In our tests of PBEsol on magnetic insulators, nearly all with a U, the electronic permittivity was typically 17% above the measured one (17 crystals, whose mean errors ran from 5 to 40%), and the static one typically 15% off, mostly too high, and at worst by about 43% (19, many measured at room temperature), but no tested crystal had a moment on a 4d or 5d metal."}, "notes": ["The indices and the reflectance, at normal incidence, hold well below the gap and above the vibrations, and the polarisability is by Clausius and Mossotti's relation. A single permittivity is a mean over directions, and the single index and the reflectance follow from the mean electronic permittivity. The principal indices are listed lowest first, and the birefringence is their spread.", "Tensors have x along a and y in the plane of a and b, and a Born tensor is that of the atom at its site's listed position, with a row for each direction of the field. An element's sites are numbered in the structure's order.", "The listed frequencies are harmonic, at Γ and transverse, with each degenerate set given once. Stability away from Γ wasn't calculated.", "The values leave out spin–orbit coupling.", "The remaining notes are on the crystal's structure and ground state.", "A measured crystal that otherwise matches it is reported with a distortion to a lower symmetry, which the calculated one lacks.", "The gap in r²SCAN+U may be too narrow, but a U on Mo or W can also open a gap in a crystal that is really a metal.", "The magnetic orders were compared without spin–orbit coupling, which is strong on W, and can change which is lowest.", "r²SCAN+U can choose the wrong magnetic order, or give one to a crystal that really has none.", "A U can give moments to a compound with one d electron that really has none, as it does the metal SrVO₃, and VO₂, whose ions really pair."], "caution": "The crystal's structure or ground state is in some doubt; see the notes after the results.", "values": {"static_permittivity": 22.0, "electronic_permittivity": 4.76, "ionic_permittivity": 17.3, "refractive_index": 2.18, "principal_refractive_indices": [1.993, 2.246, 2.294], "birefringence": 0.3, "reflectance_below_the_gap": 0.138, "electronic_polarisability_Å3_per_formula_unit": 8.07, "static_permittivity_tensor": [[35.4, 0, 0], [0, 9.49, 0], [0, 0, 21.2]], "electronic_permittivity_tensor": [[5.04, 0, 0], [0, 3.97, 0], [0, 0, 5.26]], "born_charges_e": [{"site": "Al", "mean": 3.81, "tensor": [[4.41, 0, 0], [0, 3.87, 0], [0, 0, 3.14]]}, {"site": "W", "mean": 5.77, "tensor": [[6.54, 0, 0], [0, 3.65, 0], [0, 0, 7.12]]}, {"site": "O1", "mean": -2.47, "tensor": [[-4.14, 0, 0], [0, -1.3, 0], [0, 0, -1.97]]}, {"site": "O2", "mean": -2.32, "tensor": [[-1.33, 0, 0], [0, -2.46, 0], [0, 0, -3.16]]}], "infrared_active_frequencies_cm-1": [173, 229, 316, 383, 414, 454, 566, 571, 682], "permittivity_that_each_adds": [1.88, 8.39, 0.6, 3.01, 0.68, 0.79, 1.05, 0.44, 0.45], "other_optical_frequencies_cm-1": [165, 381, 450, 584, 624, 851], "highest_polar_longitudinal_frequency_cm-1": 855}, "structure": {"cell": {"a": 6.304, "b": 6.467, "c": 2.961}, "sites": [["Al", "2a", 0, 0, 0], ["W", "2c", 0.5, 0, 0.5], ["O", "4h", 0.1973, 0, 0.5], ["O", "4i", 0, 0.2906, 0]], "relaxed_in": "r²SCAN+U (U = 3 eV on W)", "starting_structure": "a calculated one from the Materials Project"}, "ground_state": {"method": "r²SCAN+U", "program": "dft", "energy_above_hull_meV_per_atom": 7, "magnetic_order": "antiferromagnetic"}, "notes_on_the_results": {"notes": ["Perturbation theory here doesn't take r²SCAN+U with spin, so the crystal was relaxed again in PBEsol+U, with a U of 6.2 eV on W. These results are for that crystal, and the structure that is given is the one from which it began. The new cell is 0.7% larger, and its gap on the k-mesh is 2.85 eV.", "Of the 17.3 that the ions add to the mean permittivity, 8.39 comes from the vibration at 229 cm⁻¹ (kinetic energy 77% O, 12% W and 11% Al), 3.01 from that at 383 cm⁻¹ (53% Al and 46% O) and 1.88 from that at 173 cm⁻¹ (37% Al, 35% O and 28% W). The polar vibrations' mean frequency, weighted by what each adds and taken over inverse squares, is 257 cm⁻¹.", "The lowest optical vibration's kinetic energy is 100% O, and the highest one's 100% O.", "The structure's symmetry forbids piezoelectricity.", "The remaining notes are on the crystal's structure and ground state.", "The crystal lies 7 meV per atom above another structure of this formula, a measured one (COD 1544388) in space group C2/m.", "Two compounds that might be among its lowest competing phases, W₈O₂₁ (from the Materials Project, space group Pbam, with 116 atoms in its primitive cell) and W₂₅O₇₃ (from the Materials Project, space group P2/c, with 196 atoms in its primitive cell), went uncalculated, so the energy above the hull may be too low.", "A U works against bonds between atoms of Mo or W, and favours moments in their place: in our tests with r²SCAN, it removed the pairs of MoO₂'s measured structure, and took the real La₂Mo₂O₇ from 9 to 67 meV per atom above the hull. Here such atoms have moments and lie near enough to bond, so those moments, the structure and any gap may be false, and the crystal may seem more stable than it is."]}, "run_times": {"this_property": ["PBEsol+U single point, 5 runs (12 atoms, spin-polarised): from 2 s (45 k-points, light settings) to 8 s (288 k-points) on 4 vCPUs (AMD EPYC), summing to 20 s.", "PBEsol+U search for the lowest filling of the orbitals, 2 runs (12 atoms, 3×3×3 k-mesh, spin-polarised, light settings): 2 to 7 s each on 4 vCPUs (AMD EPYC).", "PBEsol+U relaxation (12 atoms, 72 k-points, spin-polarised, 6 steps): 16 s on 4 vCPUs (AMD EPYC).", "PBEsol+U single point with band energies (12 atoms, 288 k-points, bands at 107 k-points, spin-polarised): 5 s on 16 vCPUs (AMD EPYC).", "PBEsol+U single point with band energies (12 atoms, 288 k-points, bands at 31 k-points, spin-polarised): 9 s on 4 vCPUs (AMD EPYC).", "PBEsol+U DFPT Γ-point phonons, permittivity and Born charges with their ground state (12 atoms, 108 k-points, 192-point k-mesh for the field's response in a reduced basis, spin-polarised): 3.1 min on 16 vCPUs (AMD EPYC).", "Together these used 55 vCPU-minutes."]}}